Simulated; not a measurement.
{"material": "amorphous Si₃₄Ge₃₃Se₃₃", "family": "infrared chalcogenide glasses", "design": {"base": "Se", "second": "Ge", "second_percent": 33, "third": "Si", "third_percent": 34, "fourth": null, "fourth_percent": 0}, "nominal_atomic_percent": {"Ge": 33.0, "Se": 33.0, "Si": 34.0}, "method": "One cell of this glass, which learned potentials quenched from the melt and DFT then relaxed. One cell's values scatter about the glass's. The melts were cooled under a load, which was chosen to bring six trial glasses near their measured densities. So fast a quench leaves more disorder than a real glass has, and the composition may really crystallise or unmix. VASP then calculated the cells in r²SCAN+rVV10 at one k-point, without spin. A cell counts as relaxed if no force is over 0.15 eV/Å. A learned potential proposes how the ions follow a strain or a field, and directions in which it slides are pinned. That can leave one cell's modulus a fifth too high. The moduli are Voigt's averages, an upper bound. Neighbours are counted within 0.4 Å of the sum of their covalent radii but not across four-membered rings, and their means are over the atoms. The mean bond length averages each kind of bond's median. The formation energy is from the elements' crystals and molecules, whose runs had their own cutoff and k-meshes, with no correction. The electrons' responses are plain r²SCAN's. The spectrum is of independent electrons on a finer mesh, with the empty bands raised by HSE06's shift. Tauc's line is fitted where α is 100,000 to 400,000 per cm. The index is at 1550 nm, from that spectrum alone. The index leaves out the defects' absorption, below the Tauc gap or under 0.25 eV in r²SCAN. A nearly gapless cell's index can be a fifth from the others'.", "check_against_measurements": {"summary": "Against measurements on chalcogenide films and glasses, this method's mean error, and its root-mean-square error in a change, were: density 3% low and 4% (32 cases, and 1 with no value); Young's modulus 14% low and 20% (32 cases); index 7% high and 11% (18 cases); dielectric constant κ 4% high and 24% (8 cases, and 2 with no value); Tauc gap 22% low and 29% (27 cases). Over amorphous materials of all sorts, they were 1% high and 2% for 50 bond lengths, and 1% high and 13% for 53 coordination numbers. Between like materials the Tauc gap did no better than predicting no change. There were too few cases to judge dielectric constant κ. No formation energy or thermal conductivity was compared.", "properties": {"density": {"bar": "met", "least_change_taken_as_resolved": "10%"}, "Young's modulus": {"bar": "missed, with an error in a change of 20%, against a bar of 13% and 44% for predicting no change", "least_change_taken_as_resolved": "22%"}, "refractive index": {"bar": "missed, with an error in a change of 11%, against a bar of 3.5% and 22% for predicting no change", "least_change_taken_as_resolved": "13%"}, "mean bond length": {"bar": "missed, with an error in a change of 2.7% among films, against a bar of 2% and 22% for predicting no change", "least_change_taken_as_resolved": "4%"}, "mean coordination number": {"bar": "missed, with an error in a change of 13% (15% among films), against a bar of 10% and 69% for predicting no change", "least_change_taken_as_resolved": "17%"}}, "failed": {"Tauc gap, between like materials": "an error in a change of 29%, against a bar of 9% and 24% for predicting no change"}}, "atoms_in_the_cell": {"Ge": 33, "Se": 33, "Si": 34}, "density_g_per_cm3": 3.983, "youngs_modulus_gpa": 50.068, "mean_coordination": 3.3, "mean_bond_length_angstrom": 2.395, "formation_energy_ev_per_atom": -0.048, "bulk_modulus_gpa": 35.018, "shear_modulus_gpa": 19.841, "failures": [], "structure_from_the_learned_potential": {"cubic_cell_side_angstrom": 13.591, "positions_angstrom": {"Ge": [[13.408, 7.963, 2.855], [4.908, 1.232, 7.727], [8.22, 2.516, 9.121], [10.263, 4.205, 11.843], [11.237, 0.907, 0.54], [1.343, 10.745, 9.478], [13.079, 7.598, 10.603], [11.427, 7.102, 4.218], [10.636, 4.997, 9.586], [11.827, 5.027, 5.448], [4.351, 10.715, 12.351], [13.191, 6.008, 7.23], [0.573, 4.236, 11.15], [6.88, 4.421, 8.503], [13.295, 3.682, 4.017], [11.26, 8.16, 12.388], [13.191, 7.763, 0.369], [1.363, 4.336, 1.941], [4.973, 1.395, 11.665], [10.708, 9.413, 10.147], [3.405, 1.028, 9.742], [2.001, 3.041, 9.584], [4.94, 3.659, 7.29], [12.452, 3.386, 12.871], [10.491, 2.842, 8.342], [1.228, 2.936, 5.816], [4.154, 13.524, 5.813], [6.178, 5.46, 10.631], [11.236, 0.545, 9.59], [7.07, 0.471, 8.616], [3.69, 12.308, 0.586], [7.034, 11.098, 1.179], [1.31, 9.017, 5.743]], "Se": [[8.935, 13.249, 5.178], [8.979, 10.24, 13.344], [9.439, 6.397, 12.821], [6.251, 6.081, 1.536], [8.479, 2.833, 5.13], [12.178, 13.164, 12.101], [0.73, 9.989, 3.626], [9.752, 7.188, 2.491], [8.328, 7.774, 7.524], [3.367, 4.884, 0.153], [12.835, 5.321, 0.837], [11.816, 12.443, 1.832], [1.443, 11.545, 0.158], [11.682, 2.027, 3.284], [11.111, 8.96, 5.664], [10.185, 12.028, 8.621], [8.634, 3.556, 1.505], [4.089, 11.362, 6.843], [5.573, 9.01, 0.018], [7.246, 10.717, 6.756], [1.57, 1.649, 13.359], [6.298, 11.089, 10.751], [3.8, 3.323, 3.614], [3.999, 8.329, 9.562], [12.203, 12.559, 5.458], [4.792, 6.871, 5.138], [8.548, 0.428, 12.292], [0.156, 2.528, 8.037], [4.176, 11.337, 2.733], [1.404, 0.284, 3.206], [8.016, 10.097, 3.188], [6.557, 0.85, 2.638], [1.924, 6.668, 2.909]], "Si": [[7.363, 9.306, 12.126], [8.188, 5.51, 2.647], [1.766, 5.227, 6.619], [5.009, 2.365, 1.852], [1.299, 7.848, 12.178], [12.912, 5.517, 9.552], [6.445, 3.922, 0.768], [3.788, 1.119, 0.184], [12.926, 8.389, 6.939], [0.553, 12.799, 6.628], [1.537, 13.09, 10.106], [2.511, 6.93, 5.191], [5.473, 12.865, 3.899], [7.471, 4.856, 4.785], [1.926, 0.652, 5.398], [9.562, 7.267, 9.406], [12.731, 0.013, 3.507], [9.885, 4.104, 6.425], [5.178, 4.578, 5.06], [3.178, 4.768, 8.414], [7.359, 11.657, 4.669], [2.298, 5.736, 11.956], [8.167, 5.617, 6.901], [6.311, 3.484, 12.049], [8.418, 12.592, 7.312], [2.65, 9.464, 11.063], [3.883, 6.123, 10.222], [13.491, 0.247, 8.618], [6.76, 13.445, 10.932], [12.924, 9.416, 9.073], [0.846, 13.272, 12.346], [1.892, 10.895, 7.126], [8.404, 2.635, 11.492], [7.939, 7.151, 11.119]]}}, "structure_relaxed_by_dft": {"cubic_cell_side_angstrom": 13.543, "positions_angstrom": {"Ge": [[13.313, 7.992, 2.794], [4.876, 1.252, 7.7], [8.249, 2.502, 9.082], [10.265, 4.181, 11.737], [11.236, 0.664, 0.391], [1.291, 10.679, 9.467], [13.252, 7.509, 10.527], [11.375, 7.126, 4.175], [10.61, 4.928, 9.45], [11.754, 5.038, 5.374], [4.334, 10.688, 12.302], [13.146, 5.99, 7.178], [0.607, 4.208, 11.16], [6.893, 4.396, 8.458], [13.196, 3.618, 4.024], [11.277, 8.038, 11.957], [13.026, 7.821, 0.266], [1.138, 4.233, 1.975], [4.967, 1.406, 11.627], [10.36, 9.454, 9.984], [3.412, 1.008, 9.712], [2.046, 3.015, 9.6], [4.927, 3.667, 7.249], [12.391, 3.404, 12.854], [10.493, 2.752, 8.164], [1.189, 2.905, 5.822], [4.138, 13.478, 5.803], [6.154, 5.436, 10.569], [11.253, 0.844, 9.684], [7.025, 0.495, 8.6], [3.712, 12.286, 0.595], [7.046, 11.143, 1.078], [1.312, 8.984, 5.737]], "Se": [[8.954, 13.28, 5.234], [8.971, 10.141, 13.232], [9.428, 6.352, 12.754], [6.224, 6.1, 1.498], [8.34, 2.823, 5.045], [12.175, 12.748, 12.053], [0.773, 9.969, 3.618], [9.669, 7.254, 2.485], [8.246, 7.715, 7.469], [3.497, 4.759, 0.125], [12.594, 5.373, 0.859], [11.759, 12.309, 1.876], [1.476, 11.437, 0.251], [11.518, 1.993, 3.375], [11.023, 8.919, 5.714], [10.082, 12.252, 8.9], [8.621, 3.598, 1.468], [4.128, 11.34, 6.944], [5.543, 8.995, 0.015], [7.337, 10.704, 6.766], [1.508, 1.574, 13.358], [6.249, 11.048, 10.696], [3.727, 3.247, 3.603], [4.025, 8.338, 9.514], [12.171, 12.424, 5.491], [4.747, 6.876, 5.087], [8.551, 0.448, 12.316], [0.198, 2.517, 8.071], [4.222, 11.271, 2.713], [1.34, 0.284, 3.209], [8.105, 10.254, 3.108], [6.529, 0.851, 2.616], [1.823, 6.603, 2.872]], "Si": [[7.324, 9.233, 12.04], [8.156, 5.546, 2.63], [1.761, 5.197, 6.571], [4.973, 2.381, 1.832], [1.39, 7.759, 12.205], [12.917, 5.449, 9.491], [6.407, 3.939, 0.739], [3.745, 1.142, 0.179], [12.87, 8.391, 6.969], [0.549, 12.735, 6.653], [1.544, 13.03, 10.101], [2.471, 6.882, 5.126], [5.481, 12.82, 3.909], [7.395, 4.865, 4.728], [1.905, 0.635, 5.39], [9.538, 7.187, 9.318], [12.613, 0.009, 3.546], [9.826, 4.044, 6.318], [5.116, 4.574, 4.995], [3.16, 4.762, 8.387], [7.399, 11.689, 4.695], [2.392, 5.673, 11.959], [8.144, 5.569, 6.831], [6.299, 3.469, 11.991], [8.454, 12.611, 7.367], [2.639, 9.41, 11.043], [3.876, 6.135, 10.164], [13.416, 0.252, 8.642], [6.765, 13.418, 10.931], [12.741, 9.395, 9.143], [0.849, 13.108, 12.342], [1.926, 10.848, 7.133], [8.409, 2.635, 11.455], [7.931, 7.078, 11.043]]}}, "run_times": ["melt and quench on a learned NEP in LAMMPS, and an anneal on PET-MAD-S 1.6, 6 runs (100 atoms): 849 to 1,333 s each on 4 vCPUs (AMD EPYC, Intel Xeon).", "r²SCAN+rVV10 relaxation in VASP, 6 runs (100 atoms): 274 to 587 s each on 16 vCPUs (AMD EPYC, Intel Xeon).", "r²SCAN response to a field in VASP, 4 runs (100 atoms): 1,047 to 2,305 s each on 16 vCPUs (AMD EPYC, Intel Xeon).", "r²SCAN+rVV10 force constants in VASP, 4 runs (100 atoms): 359 to 502 s each on 16 vCPUs (AMD EPYC, Intel Xeon).", "r²SCAN+rVV10 elastic constants in VASP, 6 runs (100 atoms): 547 to 1,816 s each on 16 vCPUs (AMD EPYC, Intel Xeon).", "HSE06 levels in VASP, 4 runs (100 atoms): 118 to 174 s each on 16 vCPUs (AMD EPYC).", "r²SCAN optical spectrum in VASP, 4 runs (100 atoms): 306 to 926 s each on 16 vCPUs (AMD EPYC, Intel Xeon)."]}